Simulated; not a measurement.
{"formula": "Ra2NbMoO6", "space_group": "Fm-3m", "property": "effective masses", "method": {"name": "r²SCAN+U without spin–orbit coupling or phonons, as the bare bands' conductivity masses, averaged over each edge's carriers at 300 K", "program": "The DFT code and BoltzTraP2 26.3.1", "known_error": "We have no test on magnets, whose masses depend strongly on the functional and the U."}, "notes": ["The distance to the next band is the least at one k-point, among the states within 0.1 eV of the edge.", "The masses are averaged over magnetic domains.", "Spin–orbit coupling on its heavy atoms can change the masses markedly.", "The moments are held in their order, which a real crystal may have lost at 300 K. Another order, even of nearly the same energy, can halve or double a heavy mass.", "These masses can depend strongly on the U, and with the same U two codes differed by a quarter in one of our tests. Real carriers in such a crystal may hop as small polarons, which are left out.", "The remaining notes are on the crystal's structure and ground state.", "Nearly all the compounds of Ra from which the hull is built are copies of like elements' compounds, so a missing competing phase is likelier than usual.", "The gap in r²SCAN+U may be too narrow, but a U on Mo or W can also open a gap in a crystal that is really a metal.", "r²SCAN+U can choose the wrong magnetic order, or give one to a crystal that really has none."], "caution": "The crystal's structure or ground state is in some doubt; see the notes after the results.", "structure": {"cell": {"a": 8.322}, "sites": [["Ra", "8c", 0.25, 0.25, 0.25], ["Nb", "4a", 0, 0, 0], ["Mo", "4b", 0.5, 0.5, 0.5], ["O", "24e", 0.2416, 0, 0]], "relaxed_in": "r²SCAN+U (U = 2.7 eV on Mo)", "starting_structure": "a guess, made by putting other elements into another crystal's structure, with its cell estimated from like compounds, by learned potentials and a fit to DFT's volumes"}, "values": {"electron_mass_mₑ": 0.72, "electron_density_of_states_mass_mₑ": 1.7, "effective_density_of_conduction_states_at_300_K_per_cm3": 5.5e+19, "distance_to_the_next_conduction_band_of_its_spin_eV": 0.72, "hole_mass_mₑ": 1.7, "hole_density_of_states_mass_mₑ": 3.2, "effective_density_of_valence_states_at_300_K_per_cm3": 1.4e+20, "distance_to_the_next_valence_band_of_its_spin_eV": 0.4}, "ground_state": {"method": "r²SCAN+U", "program": "dft", "energy_above_hull_meV_per_atom": 0, "magnetic_order": "antiferromagnetic"}, "notes_on_the_results": {"notes": ["The magnetic cell is twice as large as the crystal's primitive cell. That folds the bands, so the next band can be the same one, brought from another wavevector.", "The remaining notes are on the crystal's structure and ground state.", "The lowest calculated mixture of competing phases rests on the fitted energy of Mo, with which that metal's compounds are usually off by 0.1 eV for each of its atoms, and seldom by over 0.3. Alloys and other metal-rich compounds of Mo are left out in r²SCAN+U, and one of them might lower the mixture."]}, "run_times": {"this_property": ["r²SCAN+U single point with band energies, 5 runs (20 atoms, 150 k-points, spin-polarised): from 19 s (bands at 30 k-points) to 97 s (bands at 320 k-points) on 16 vCPUs, summing to 5.2 min.", "BoltzTraP2, band interpolation and Boltzmann transport (20 atoms, 8 bands, 411 irreducible k-points): 4 s on 4 vCPUs (Intel Xeon).", "Together these used 84 vCPU-minutes."]}}